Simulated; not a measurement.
{"formula": "CsTeSe3", "space_group": "P2_1/c", "property": "relaxed structure and formation energy", "method": {"name": "r²SCAN+rVV10", "program": "dft", "known_error": "On compounds with a large volume per atom in our tests, it missed measured formation enthalpies by 0.06 eV per atom and volumes by 1.7% on average. Its competing phases and elements may have used any of our builds. Put on one zero, their energies agreed within 0.13 meV per atom in nine of ten, but about one magnetic run in fifty ended in another state."}, "notes": ["A learned potential took the relaxation's first steps, and DFT finished it. No distortion of lower symmetry was looked for, except any that an order of spins or orbitals brings, so the crystal may be unstable against one.", "The values with spin–orbit coupling rest on a further run, with no atom moved. All the others leave it out.", "The hull is built from a list of measured and predicted phases of these elements, in the same method. Most of those were relaxed by a learned potential and then loosely by DFT, which in a few left the potential's cell as it was.", "A label such as Se1 counts that element's sites, in the structure's order.", "The formation energy is relative to bcc Cs, trigonal Te and trigonal Se.", "Our list of phases has no other structure of this formula, so none was compared.", "Without spin–orbit coupling, a narrow gap in r²SCAN+rVV10 of a compound of Sb, Te, Hg or Tl can be too wide as well as too narrow."], "values": {"formation_energy_eV_per_atom": -0.57, "energy_above_hull_meV_per_atom": 0, "cohesive_energy_eV_per_atom": 2.85, "band_gap_eV": 0.9, "gap_is_direct": false, "least_direct_gap_eV": 1.22, "density_g_per_cm3": 4.92, "volume_Å3_per_atom": 33.58, "magnetic_order": "none", "formation_energy_with_spin_orbit_eV_per_atom": -0.569, "band_gap_with_spin_orbit_eV": 0.88, "least_direct_gap_with_spin_orbit_eV": 1.1, "dimensions_of_bonding": 3, "is_polar": false, "nearest_neighbours_Å": {"Se–Se": 2.37, "Te–Se": 2.63, "Cs–Se": 3.62}, "neighbours": {"Cs": "7 Se at 3.62 to 3.78 Å and 1 Te at 3.92 Å [1 more Se at 4.09 Å]", "Te": "3 Se (1 at 2.63, 1 at 2.73 and 1 at 2.91 Å) and 1 Cs at 3.92 Å", "Se1": "1 Se at 2.39 Å, 1 Te at 2.73 Å (Se–Se–Te 99°) and 3 Cs (1 at 3.62, 1 at 3.72 and 1 at 3.78 Å)", "Se2": "1 Se at 2.37 Å, 1 Te at 2.91 Å (Se–Se–Te 103°) and 2 Cs at 3.69 and 3.72 Å", "Se3": "1 Se at 2.37 Å, 1 Te at 2.63 Å (Se–Se–Te 105°) and 2 Cs at 3.66 and 3.72 Å"}, "lowest_mixture_of_other_formulas": [{"formula": "Cs2TeSe4", "space_group": "C2/m", "share_of_atoms": 0.7, "formation_energy_eV_per_atom": -0.78, "structure_is_by_analogy": true}, {"formula": "TeSe2", "space_group": "C2", "share_of_atoms": 0.3, "formation_energy_eV_per_atom": -0.014, "structure_is_from": "the Materials Project"}], "energy_above_that_mixture_meV_per_atom": -19}, "structure": {"cell": {"a": 7.44, "b": 6.756, "c": 13.426, "beta": 95.66}, "sites": [["Cs", "4e", 0.1384, 0.1104, 0.3568], ["Te", "4e", 0.3762, 0.5663, 0.6246], ["Se", "4e", 0.1151, 0.5975, 0.4678], ["Se", "4e", 0.3469, 0.0059, 0.7095], ["Se", "4e", 0.4528, 0.1982, 0.5798]], "relaxed_in": "r²SCAN+rVV10", "before_relaxation": {"source": "a calculated one from the Materials Project", "space_group": "P2_1/c", "cell": {"a": 7.712, "b": 6.867, "c": 13.816, "beta": 96.15}, "sites": [["Cs", "4e", 0.1438, 0.1125, 0.3608], ["Te", "4e", 0.3742, 0.5642, 0.6269], ["Se", "4e", 0.1189, 0.5935, 0.473], ["Se", "4e", 0.3513, 0.0041, 0.7097], ["Se", "4e", 0.4523, 0.1999, 0.5839]]}}, "notes_on_the_results": {"notes": ["The relaxed crystal is itself among the listed phases, one from the Materials Project, and the Materials Project or the COD lists a sample in its space group.", "No moments survive from a start with parallel spins.", "The band gap is indirect, from the zone-boundary point k = (0.5, 0, 0) to a point near k = (0, 0.2, 0). The least direct gap lies at the zone-boundary point k = (0.5, 0, 0). Here k is in the reciprocal axes of the conventional cell."]}, "run_times": {"relaxation_and_ground_state": ["r²SCAN+rVV10 single point, 2 runs (20 atoms): 24 s (8 k-points) and 66 s (18 k-points, spin-polarised) on 4 vCPUs.", "r²SCAN+rVV10 single point (20 atoms, 60 k-points): 25 s on 16 vCPUs (Intel Xeon).", "r²SCAN+rVV10 relaxation (20 atoms, 18 k-points, 9 steps): 44 s on 4 vCPUs (Intel Xeon 6975P-C).", "r²SCAN+rVV10 single point with band energies, 3 runs (20 atoms, 18 k-points): from 30 s (bands at 26 k-points) to 2.8 min (bands at 68 k-points) on 4 vCPUs, summing to 4.5 min.", "r²SCAN+rVV10+SOC single point with band energies (20 atoms, 8 k-points, bands at 15 k-points): 2.0 min on 4 vCPUs (Intel Xeon Platinum 8488C).", "Together these used 41 vCPU-minutes."]}}